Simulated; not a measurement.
{"formula": "ZrRhPdAl", "space_group": "I-4m2", "property": "plasma frequency and Fermi velocity", "method": {"name": "r²SCAN", "program": "The DFT code and BoltzTraP2 26.3.1", "known_error": "In our tests on 28 metals, its plasma frequencies missed the measured ones by 13% in the median and were mostly too high, most of all in the magnets Fe and FeSn, at 1.7 and 2.6 times the measured."}, "notes": ["BoltzTraP2 interpolated the bands from 725 irreducible k-points. The sums over the Fermi surface are at 300 K, without spin–orbit coupling. The plasma frequency is Drude's, unscreened. All electrons are taken to have one mean free path λ, which isn't calculated. Correlations that make electrons heavier are left out."], "values": {"plasma_frequency_eV": 2.05, "rms_fermi_velocity_1e5_m_per_s": 3.29, "resistivity_times_mean_free_path_1e-16_ohm_m2": 42.4, "lowest_plasma_frequency_eV": 1.76, "highest_plasma_frequency_eV": 2.52, "resistivity_times_mean_free_path_along_best_axis_1e-16_ohm_m2": 27.6, "resistivity_times_mean_free_path_along_worst_axis_1e-16_ohm_m2": 57.9}, "structure": {"cell": {"a": 4.175, "c": 7.333}, "sites": [["Zr", "2a", 0, 0, 0], ["Rh", "2c", 0, 0.5, 0.25], ["Pd", "2d", 0, 0.5, 0.75], ["Al", "2b", 0, 0, 0.5]], "relaxed_in": "r²SCAN", "starting_structure": "a calculated one from the Alexandria database"}, "ground_state": {"method": "r²SCAN", "program": "dft", "energy_above_hull_meV_per_atom": 58, "magnetic_order": "none"}, "notes_on_the_results": {"notes": ["The plasma frequency is 1.76 eV in the ab plane and 2.52 along c, with a root mean square of 2.05. On their own k-mesh, these sums have 0.24 states per eV and atom at the Fermi level.", "The resistivity times λ is 57.9 × 10⁻¹⁶ Ω m² in the ab plane and 27.6 along c, with a harmonic mean of 42.4."]}, "run_times": {"this_property": ["r²SCAN single point with band energies, 5 runs (4 atoms, 800 k-points): from 6 s (bands at 114 k-points) to 20 s (bands at 320 k-points) on 4 vCPUs (AMD EPYC), summing to 69 s.", "BoltzTraP2, band interpolation and Boltzmann transport, 3 runs (4 atoms, 4 bands): from 7 s (114 irreducible k-points) to 9 s (725 irreducible k-points) on 4 vCPUs (AMD EPYC), summing to 24 s.", "Together these used 6.2 vCPU-minutes."]}}